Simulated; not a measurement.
{"series": "Capture at the (+2/+1) level of Ge_Al in α-Al₂O₃, alone and with a neighbouring defect", "what_changes": "the neighbour", "about": "These values are gathered from the members' own records, and the series may have further members that aren't given here. A pair of members is compared in the methods that have both. The methods disagree on it if two put it in opposite orders, each by more than any stated margin, and it's otherwise too close to tell if one is within that margin. Signs are counted likewise. A percentage is null where the mean size is within the margin. Agreement between methods doesn't show that they're right.", "quantities": [{"quantity": "the level above the valence band, in eV", "methods_and_checks": ["DFT, in supercells of 120 to 224 sites, with the screened hybrid HSE06, r²SCAN with 1/ε∞ of exact exchange (DD-r²SCAN), the middle-range hybrid HISS and plain r²SCAN. Each has its own band edges and its own curves, along the line between the two charges' minima. A small v is a vacancy. HSE06's levels passed their lab check, missing 55 measured ones, mostly in Si, Ge and GaN, by 0.13 eV on average (10% of the gap), while HISS's and r²SCAN's failed it. HSE06's differences within a host missed by 0.14 eV, nearly their own mean size, its only three in oxides were about 0.4 eV too shallow, and no gate oxide or silicon nitride was checked."], "members": [{"member": "Ge_Al–v_O", "note": "+2 is never the stable charge.", "HSE06": 2.26, "DD-r²SCAN": 3.44, "HISS": 2.94, "r²SCAN": 1.46}, {"member": "C_Al–Ge_Al", "note": "Its own record has further notes. In C_Al–Ge_Al(+1), C has left its site.", "HSE06": 4.42, "DD-r²SCAN": 5.4, "HISS": 5.03, "r²SCAN": 3.5}, {"member": "C_O–Ge_Al", "note": "+2 is never the stable charge. Its own record has further notes.", "HSE06": 2.48, "DD-r²SCAN": 3.35, "HISS": 3.02, "r²SCAN": 1.49}, {"member": "Ge_Al–N_O", "note": "Its own record has further notes. It's outside the gap in r²SCAN.", "DD-r²SCAN": 1.58, "HISS": 1.3, "r²SCAN": -0.18}, {"member": "Ge_Al–Si_Al", "note": "+1 is never the stable charge. Its own record has further notes.", "HSE06": 5.42, "DD-r²SCAN": 6.65, "HISS": 6.23, "r²SCAN": 4.56}, {"member": "Cl_O–Ge_Al", "note": "+1 is never the stable charge. Its own record has further notes.", "HSE06": 4.98, "DD-r²SCAN": 6.19, "HISS": 5.77, "r²SCAN": 4.11}, {"member": "Ca_Al–Ge_Al", "note": "Its own record has further notes. It's outside the gap in r²SCAN.", "HSE06": 0.36, "DD-r²SCAN": 1.35, "HISS": 0.79}, {"member": "Ge_Al–Zn_Al", "note": "Its own record has further notes. It's outside the gap in r²SCAN.", "DD-r²SCAN": 0.91, "HISS": 0.37}, {"member": "Ge_Al–La_Al", "note": "Its own record has further notes. It's outside the gap in r²SCAN.", "HSE06": 0.47, "DD-r²SCAN": 1.45, "HISS": 0.91, "r²SCAN": -0.08}]}, {"quantity": "the mean of the two charges' relaxation energies, in eV", "methods_and_checks": ["DFT, in supercells of 120 to 224 sites, with the screened hybrid HSE06, r²SCAN with 1/ε∞ of exact exchange (DD-r²SCAN), the middle-range hybrid HISS and plain r²SCAN. Each has its own band edges and its own curves, along the line between the two charges' minima. A small v is a vacancy. These missed their lab check: 20 in HSE06, mostly in GaN, were too large by 0.17 eV on average (53% of their mean), as an offset and not a factor, though changes within a host were good to 28%."], "members": [{"member": "Ge_Al–v_O", "note": "+2 is never the stable charge.", "HSE06": 1.84, "DD-r²SCAN": 1.98, "HISS": 2.02, "r²SCAN": 1.73}, {"member": "C_Al–Ge_Al", "note": "Its own record has further notes. In C_Al–Ge_Al(+1), C has left its site.", "HSE06": 2.05, "DD-r²SCAN": 2.2, "HISS": 2.16}, {"member": "C_O–Ge_Al", "note": "+2 is never the stable charge. Its own record has further notes.", "HSE06": 3.67, "DD-r²SCAN": 3.96, "HISS": 4.05, "r²SCAN": 3.41}, {"member": "Ge_Al–N_O", "note": "Its own record has further notes. r²SCAN's rests on an extended curve.", "HSE06": 3.62, "DD-r²SCAN": 4.01, "HISS": 4.18, "r²SCAN": 2.98}, {"member": "Ge_Al–Si_Al", "note": "+1 is never the stable charge. Its own record has further notes. r²SCAN's rests on an extended curve.", "HSE06": 1.99, "DD-r²SCAN": 2.23, "HISS": 2.23, "r²SCAN": 1.95}, {"member": "Cl_O–Ge_Al", "note": "+1 is never the stable charge. Its own record has further notes.", "HSE06": 1.85, "DD-r²SCAN": 1.98, "HISS": 1.99, "r²SCAN": 1.78}, {"member": "Ca_Al–Ge_Al", "note": "Its own record has further notes. HSE06's and r²SCAN's rest on an extended curve.", "HSE06": 1.46, "DD-r²SCAN": 1.71, "HISS": 1.68, "r²SCAN": 0.74}, {"member": "Ge_Al–Zn_Al", "note": "Its own record has further notes. r²SCAN's rests on an extended curve.", "HSE06": 0.8, "DD-r²SCAN": 1.25, "HISS": 1.16, "r²SCAN": 0.59}, {"member": "Ge_Al–La_Al", "note": "Its own record has further notes. r²SCAN's rests on an extended curve.", "HSE06": 1.34, "DD-r²SCAN": 1.67, "HISS": 1.65, "r²SCAN": 0.73}]}, {"quantity": "the classical barrier to capturing an electron, in eV, where the level is in the gap and the curves give one under 2.5", "methods_and_checks": ["DFT, in supercells of 120 to 224 sites, with the screened hybrid HSE06, r²SCAN with 1/ε∞ of exact exchange (DD-r²SCAN), the middle-range hybrid HISS and plain r²SCAN. Each has its own band edges and its own curves, along the line between the two charges' minima. A small v is a vacancy. These missed their lab check: half of 16 in HSE06 were 0.12 to 2.3 eV where the measured activation energy is under 0.09, so a high one doesn't show that the real capture is slow."], "members": [{"member": "Ge_Al–v_O", "note": "+2 is never the stable charge. HSE06's is over 2.5."}, {"member": "C_Al–Ge_Al", "note": "Its own record has further notes. In C_Al–Ge_Al(+1), C has left its site."}, {"member": "C_O–Ge_Al", "note": "+2 is never the stable charge. Its own record has further notes. HSE06's rests on an extended curve.", "HSE06": 0.01}, {"member": "Ge_Al–N_O", "note": "Its own record has further notes. HSE06's and HISS's rest on an extended curve."}, {"member": "Ge_Al–Si_Al", "note": "+1 is never the stable charge. Its own record has further notes. HSE06's, DD-r²SCAN's, HISS's and r²SCAN's rest on an extended curve.", "HSE06": 0.08, "r²SCAN": 0.06}, {"member": "Cl_O–Ge_Al", "note": "+1 is never the stable charge. Its own record has further notes. HSE06's, DD-r²SCAN's, HISS's and r²SCAN's rest on an extended curve."}, {"member": "Ca_Al–Ge_Al", "note": "Its own record has further notes. HSE06's is over 2.5."}, {"member": "Ge_Al–Zn_Al", "note": "Its own record has further notes. HSE06's is over 2.5."}, {"member": "Ge_Al–La_Al", "note": "Its own record has further notes. HSE06's is over 2.5."}]}, {"quantity": "the classical barrier to capturing a hole, in eV, where the level is in the gap and the curves give one under 2.5", "methods_and_checks": ["DFT, in supercells of 120 to 224 sites, with the screened hybrid HSE06, r²SCAN with 1/ε∞ of exact exchange (DD-r²SCAN), the middle-range hybrid HISS and plain r²SCAN. Each has its own band edges and its own curves, along the line between the two charges' minima. A small v is a vacancy. These missed their lab check: half of 16 in HSE06 were 0.12 to 2.3 eV where the measured activation energy is under 0.09, so a high one doesn't show that the real capture is slow."], "members": [{"member": "Ge_Al–v_O", "note": "+2 is never the stable charge.", "HSE06": 0.03, "r²SCAN": 0.01}, {"member": "C_Al–Ge_Al", "note": "Its own record has further notes. In C_Al–Ge_Al(+1), C has left its site."}, {"member": "C_O–Ge_Al", "note": "+2 is never the stable charge. Its own record has further notes.", "HSE06": 0.01, "r²SCAN": 0.07}, {"member": "Ge_Al–N_O", "note": "Its own record has further notes."}, {"member": "Ge_Al–Si_Al", "note": "+1 is never the stable charge. Its own record has further notes."}, {"member": "Cl_O–Ge_Al", "note": "+1 is never the stable charge. Its own record has further notes."}, {"member": "Ca_Al–Ge_Al", "note": "Its own record has further notes. HSE06's, DD-r²SCAN's and HISS's rest on an extended curve.", "DD-r²SCAN": 0.01}, {"member": "Ge_Al–Zn_Al", "note": "Its own record has further notes. DD-r²SCAN's rests on an extended curve.", "DD-r²SCAN": 0.01}, {"member": "Ge_Al–La_Al", "note": "Its own record has further notes. HSE06's, DD-r²SCAN's and HISS's rest on an extended curve.", "DD-r²SCAN": 0.0, "HISS": 0.07}]}]}